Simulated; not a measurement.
{"formula": "ZrNiRhGa", "space_group": "I-4m2", "property": "Bader charges", "method": {"name": "r²SCAN, with Bader's analysis of the density", "program": "our DFT code", "known_error": "In our tests on over 100 crystals, our DFT code's and VASP's mean charges of an element differed by 0.01 e in the median, and by about 0.3 e at most, in perchlorates, where our DFT code's match a calculation with all the electrons."}, "notes": ["A Bader charge is not an oxidation state: in a salt it's usually smaller, and in an alloy it also counts how the atoms share the space.", "Our own script averages the atoms' charges, and gives any maximum of the density on a bond between two like atoms of a non-metal or metalloid to those atoms.", "Electrons between the atoms, as in an electride, count as an atom's unless the density has a maximum there."], "values": {"mean_charges_e": {"Zr": 1.59, "Ni": -0.49, "Rh": -1.1, "Ga": 0.0}, "mean_basin_volumes_Å3": {"Zr": 12.6, "Ni": 13.9, "Rh": 18.7, "Ga": 14.1}}, "structure": {"cell": {"a": 4.044, "c": 7.247}, "sites": [["Zr", "2a", 0, 0, 0], ["Ni", "2c", 0, 0.5, 0.25], ["Rh", "2d", 0, 0.5, 0.75], ["Ga", "2b", 0, 0, 0.5]], "relaxed_in": "r²SCAN", "starting_structure": "a calculated one from the Alexandria database"}, "ground_state": {"method": "r²SCAN", "program": "our DFT code", "energy_above_hull_meV_per_atom": 91, "magnetic_order": "none"}, "run_times": {"this_property": ["Our DFT code, r²SCAN single point with Bader charges (4 atoms, 3,456 k-points): 58 s on 4 vCPUs (Intel Xeon)."]}}